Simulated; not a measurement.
{"material": "amorphous Sn₄₉In₂₉Zn₂₂ oxide", "family": "amorphous oxide semiconductors", "design": {"base": "Sn", "second": "Zn", "second_percent": 22, "third": "In", "third_percent": 29, "fourth": null, "fourth_percent": 0}, "nominal_atomic_percent": {"In": 11.01, "O": 62.05, "Sn": 18.6, "Zn": 8.35}, "method": "One cell of this glass, which learned potentials quenched from the melt and DFT then relaxed. One cell's values scatter about the glass's. Springs kept the hot anions from pairing. So fast a quench leaves more disorder than a real glass has, and the composition may really crystallise or unmix. VASP then calculated the cells in r²SCAN+rVV10 at one k-point, without spin. A cell counts as relaxed if no force is over 0.15 eV/Å. A learned potential proposes how the ions follow a strain or a field, and directions in which it slides are pinned. That can leave one cell's modulus a fifth too high. The moduli are Voigt's averages, an upper bound. Neighbours are counted within 1.32 times the cation's usual distance to its three nearest anions, and their means are over the cations. The mean bond length averages each kind of bond's median. The formation energy is from the elements' crystals and molecules, whose runs had their own cutoff and k-meshes, with no correction. The electrons' responses are plain r²SCAN's. The spectrum is of independent electrons on a finer mesh, with the empty bands raised by HSE06's shift. Tauc's line is fitted where α is 30,000 to 200,000 per cm, and no gap is given where it ends well below the cells' lowest transitions. The index is at 633 nm, from ε∞ in a finite field, with that spectrum's dispersion.", "check_against_measurements": {"summary": "Against measurements on dense films and bulk glasses of oxides and oxynitrides, this method's mean error, and its root-mean-square error in a change, were: density 1% low and 5% (45 cases); Young's modulus 18% low and 21% (29 cases); index 1% high and 3% (34 cases); dielectric constant κ 3% low and 37% (76 cases); Tauc gap 13% low and 23% (31 cases, and 1 with no value). Over amorphous materials of all sorts, they were 1% high and 2% for 50 bond lengths, and 1% high and 13% for 53 coordination numbers. No formation energy or thermal conductivity was compared.", "properties": {"density": {"bar": "met", "least_change_taken_as_resolved": "12%"}, "Young's modulus": {"bar": "missed, with an error in a change of 21% (23% among films), against a bar of 11% and 64% for predicting no change", "least_change_taken_as_resolved": "26%"}, "refractive index": {"bar": "missed, with an error in a change of 4.1% among films, against a bar of 3.5% and 19% for predicting no change", "least_change_taken_as_resolved": "7%"}, "dielectric constant κ": {"bar": "missed, with an error in a change of 37% (45% among films), against a bar of 15% and 90% for predicting no change", "least_change_taken_as_resolved": "57%"}, "mean bond length": {"bar": "missed, with an error in a change of 2.7% among films, against a bar of 2% and 22% for predicting no change", "least_change_taken_as_resolved": "4%"}, "mean coordination number": {"bar": "missed, with an error in a change of 13% (15% among films), against a bar of 10% and 69% for predicting no change", "least_change_taken_as_resolved": "17%"}}}, "atoms_in_the_cell": {"In": 12, "O": 64, "Sn": 19, "Zn": 8}, "density_g_per_cm3": 6.649, "youngs_modulus_gpa": 143.45, "mean_coordination": 5.641, "mean_bond_length_angstrom": 2.096, "formation_energy_ev_per_atom": -1.765, "bulk_modulus_gpa": 134.448, "shear_modulus_gpa": 54.248, "failures": [], "structure_from_the_learned_potential": {"cubic_cell_side_angstrom": 10.908, "positions_angstrom": {"In": [[8.177, 7.34, 1.408], [8.864, 5.292, 7.956], [9.833, 8.792, 6.824], [4.637, 10.225, 8.952], [8.469, 2.909, 5.373], [1.906, 3.793, 5.036], [10.314, 9.735, 1.639], [6.474, 5.048, 10.716], [3.592, 6.967, 10.564], [10.133, 1.951, 10.862], [7.999, 0.664, 2.296], [6.906, 7.927, 8.653]], "O": [[1.272, 9.414, 10.277], [9.085, 0.116, 0.387], [7.659, 4.059, 9.288], [10.234, 5.635, 9.493], [10.849, 5.957, 2.704], [5.607, 9.087, 7.328], [1.616, 6.323, 0.027], [0.66, 3.58, 0.767], [4.748, 5.534, 9.585], [1.309, 9.098, 2.252], [5.849, 3.96, 7.085], [8.609, 9.159, 8.63], [6.397, 0.39, 8.241], [2.995, 0.597, 2.367], [9.39, 4.293, 4.008], [6.937, 4.332, 4.7], [8.044, 9.394, 5.84], [0.471, 7.839, 8.152], [2.95, 0.047, 7.981], [0.879, 5.461, 5.547], [7.796, 5.332, 1.467], [10.893, 8.329, 4.843], [1.803, 10.775, 4.899], [6.959, 1.826, 6.395], [6.887, 1.534, 10.418], [1.048, 2.077, 6.17], [3.522, 2.983, 0.87], [9.456, 3.505, 7.085], [4.872, 2.748, 9.224], [8.465, 7.048, 3.663], [5.997, 3.495, 1.376], [0.375, 2.668, 9.221], [6.462, 10.492, 4.201], [2.502, 7.084, 3.512], [4.396, 5.971, 1.461], [7.065, 6.328, 7.371], [3.435, 3.187, 6.385], [8.225, 9.407, 2.315], [7.496, 2.108, 3.636], [0.66, 2.487, 3.53], [2.345, 8.35, 6.377], [5.783, 7.576, 4.916], [4.613, 2.443, 3.675], [3.871, 0.276, 10.657], [4.169, 5.991, 6.728], [5.771, 0.427, 1.785], [4.622, 0.626, 5.665], [9.525, 1.1, 5.823], [4.734, 5.418, 4.004], [9.529, 6.665, 6.457], [3.482, 8.351, 8.907], [6.309, 9.527, 10.19], [9.954, 0.198, 3.144], [8.906, 1.404, 8.853], [2.432, 4.027, 2.994], [3.798, 8.644, 0.97], [6.17, 8.04, 2.341], [0.92, 0.835, 0.866], [9.054, 2.732, 1.568], [0.111, 10.555, 7.546], [2.151, 5.01, 8.404], [10.002, 7.952, 0.685], [7.204, 6.967, 10.433], [3.906, 9.304, 3.775]], "Sn": [[10.475, 1.737, 7.569], [7.35, 8.638, 4.05], [1.701, 9.449, 8.273], [7.894, 10.734, 9.678], [6.484, 10.708, 6.256], [1.909, 2.294, 1.905], [2.419, 10.178, 0.842], [10.166, 6.322, 4.555], [5.95, 5.714, 5.76], [1.928, 8.836, 4.381], [4.465, 7.304, 3.137], [6.794, 2.485, 8.42], [0.929, 4.58, 9.925], [5.07, 1.823, 0.282], [4.073, 4.37, 8.035], [7.713, 3.87, 2.731], [4.346, 4.164, 2.473], [0.153, 0.872, 4.601], [4.612, 0.354, 3.598]], "Zn": [[2.842, 1.155, 6.443], [5.625, 9.437, 1.086], [10.56, 4.075, 2.416], [1.296, 6.967, 1.902], [0.013, 7.499, 10.024], [5.289, 2.727, 5.497], [1.442, 6.527, 7.018], [4.136, 7.904, 6.928]]}}, "structure_relaxed_by_dft": {"cubic_cell_side_angstrom": 10.896, "positions_angstrom": {"In": [[8.175, 7.324, 1.41], [8.849, 5.29, 7.947], [9.825, 8.782, 6.814], [4.629, 10.221, 8.943], [8.463, 2.904, 5.366], [1.905, 3.79, 5.032], [10.309, 9.733, 1.619], [6.466, 5.038, 10.709], [3.588, 6.961, 10.549], [10.114, 1.951, 10.844], [7.984, 0.657, 2.294], [6.884, 7.918, 8.647]], "O": [[1.274, 9.408, 10.266], [9.084, 0.109, 0.378], [7.66, 4.053, 9.288], [10.215, 5.614, 9.487], [10.836, 5.965, 2.703], [5.606, 9.089, 7.313], [1.616, 6.309, 0.018], [0.662, 3.574, 0.763], [4.74, 5.518, 9.579], [1.307, 9.095, 2.256], [5.851, 3.957, 7.079], [8.596, 9.148, 8.609], [6.388, 0.395, 8.239], [2.987, 0.604, 2.365], [9.388, 4.285, 4.014], [6.925, 4.325, 4.688], [8.045, 9.396, 5.83], [0.468, 7.827, 8.141], [2.942, 0.057, 7.981], [0.881, 5.454, 5.55], [7.804, 5.318, 1.46], [10.878, 8.328, 4.84], [1.803, 10.773, 4.89], [6.961, 1.824, 6.385], [6.892, 1.526, 10.422], [1.043, 2.084, 6.157], [3.511, 2.979, 0.862], [9.445, 3.494, 7.088], [4.882, 2.743, 9.218], [8.447, 7.029, 3.671], [5.984, 3.487, 1.384], [0.39, 2.659, 9.209], [6.451, 10.479, 4.191], [2.501, 7.077, 3.514], [4.388, 5.962, 1.456], [7.053, 6.327, 7.357], [3.43, 3.182, 6.388], [8.206, 9.396, 2.304], [7.48, 2.097, 3.633], [0.652, 2.474, 3.51], [2.343, 8.353, 6.37], [5.769, 7.576, 4.92], [4.591, 2.443, 3.68], [3.865, 0.282, 10.644], [4.165, 5.988, 6.731], [5.754, 0.434, 1.786], [4.619, 0.622, 5.661], [9.507, 1.086, 5.825], [4.72, 5.417, 4.004], [9.509, 6.656, 6.451], [3.486, 8.34, 8.892], [6.306, 9.516, 10.179], [9.933, 0.187, 3.142], [8.895, 1.401, 8.838], [2.423, 4.028, 2.994], [3.794, 8.634, 0.969], [6.162, 8.021, 2.336], [0.914, 0.831, 0.852], [9.044, 2.724, 1.562], [0.113, 10.55, 7.549], [2.152, 4.996, 8.394], [9.993, 7.94, 0.684], [7.191, 6.958, 10.423], [3.898, 9.299, 3.76]], "Sn": [[10.471, 1.731, 7.562], [7.344, 8.627, 4.047], [1.7, 9.435, 8.263], [7.89, 10.717, 9.666], [6.483, 10.701, 6.247], [1.901, 2.292, 1.896], [2.421, 10.17, 0.844], [10.156, 6.31, 4.557], [5.941, 5.707, 5.749], [1.925, 8.83, 4.375], [4.457, 7.3, 3.128], [6.806, 2.481, 8.41], [0.929, 4.573, 9.914], [5.067, 1.826, 0.28], [4.073, 4.356, 8.028], [7.71, 3.859, 2.725], [4.336, 4.16, 2.475], [0.144, 0.87, 4.592], [4.604, 0.355, 3.595]], "Zn": [[2.832, 1.148, 6.432], [5.626, 9.427, 1.084], [10.547, 4.083, 2.405], [1.292, 6.968, 1.889], [10.895, 7.491, 10.006], [5.28, 2.727, 5.494], [1.461, 6.506, 7.027], [4.141, 7.907, 6.899]]}}, "run_times": ["melt and quench on the learned potential PET-MAD-S 1.6 (with VASP's single points, to correct its pressure), 6 runs (97 to 103 atoms): 2,955 to 8,128 s each on 16 vCPUs (AMD EPYC).", "r²SCAN+rVV10 relaxation in VASP, 6 runs (97 to 103 atoms): 1,312 to 13,955 s each on 16 vCPUs (AMD EPYC, Intel Xeon).", "r²SCAN response to a field in VASP, 4 runs (97 to 103 atoms): 3,012 to 5,872 s each on 16 vCPUs (AMD EPYC).", "r²SCAN+rVV10 force constants in VASP, 4 runs (97 to 103 atoms): 1,579 to 3,344 s each on 16 vCPUs (AMD EPYC).", "r²SCAN+rVV10 elastic constants in VASP, 6 runs (97 to 103 atoms): 2,328 to 4,408 s each on 16 vCPUs (AMD EPYC).", "HSE06 levels in VASP, 4 runs (97 to 103 atoms): 240 to 477 s each on 16 vCPUs (AMD EPYC).", "r²SCAN optical spectrum in VASP, 4 runs (97 to 103 atoms): 1,346 to 4,467 s each on 16 vCPUs (AMD EPYC)."]}